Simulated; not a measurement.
{"formula": "Mn3O4", "space_group": "I4_1/amd", "property": "the elastic constants, and the bulk, shear and Young's moduli, in a hybrid", "method": {"name": "small strains in a hybrid, starting from the crystal as relaxed in r²SCANh", "program": "dft", "run_in": "r²SCANh", "as_run": ["The DFT code strained the relaxed crystal in r²SCANh. Its stresses aren't corrected for its coarse k-mesh, since r²SCAN may not hold this insulator's state."], "in_general": "The crystal is strained slightly along each independent direction, in the hybrid that relaxed it and its own magnetic order. Each cell's atoms are relaxed on a coarse k-mesh, and r²SCAN's change of stress on a fine one corrects for that, except in a magnetic or correlated insulator, or where a strain nearly closes r²SCAN's gap. The moduli are Hill's means at 0 K. The DFT code relaxes the crystal and each strained cell's atoms, and gives the stresses. Our own scripts combine them and fit the constants."}, "notes": ["The DFT code strained the relaxed crystal in r²SCANh. Its stresses aren't corrected for its coarse k-mesh, since r²SCAN may not hold this insulator's state."], "structure": {"origin_choice": 2, "cell": {"a": 5.743, "c": 9.44}, "sites": [["Mn", "4a", 0, 0.75, 0.125], ["Mn", "8d", 0, 0, 0.5], ["O", "16h", 0, 0.0281, 0.2576]], "relaxed_in": "r²SCANh", "starting_structure": "a measured one from the Crystallography Open Database"}, "values": {"bulk_modulus_in_GPa": 148, "shear_modulus_in_GPa": 52, "Young's_modulus_in_GPa": 139}, "notes_on_the_results": {"notes": ["Elastic constants in GPa (atoms relaxed under strains of about 1%, x along a and y in the plane of a and b, averaged over magnetic domains): C₁₁ = 285, C₁₂ = 88.8, C₁₃ = 110, C₃₃ = 175, C₄₄ = 54.9, C₆₆ = 26.4.", "A polycrystal, by Hill's mean: bulk modulus 148 GPa, shear modulus 51.5 GPa, Young's modulus 139 GPa, Poisson's ratio 0.34."]}, "run_times": {"this_calculation": ["r²SCANh relaxation in a fixed cell for the elastic constants, 7 runs (14 atoms, 32 k-points, spin-polarised): from 3.5 min (3 steps) to 13 min (6 steps) on 16 vCPUs, summing to 64 min."]}}